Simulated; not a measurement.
{"series": "surface segregation, as the face changes (dopant: Sc; its sublattice: cation sites; crystal: GaN; cover: none)", "what_changes": "the face", "about": "These values are gathered from the members' own records, and the series may have further members that aren't given here. A pair of members is compared in the methods that have both. The methods disagree on it if two put it in opposite orders, each by more than any stated margin, and it's otherwise too close to tell if one is within that margin. Signs are counted likewise. A percentage is null where the mean size is within the margin. Agreement between methods doesn't show that they're right.", "quantities": [{"quantity": "the segregation energy from a deep layer to the lowest site in the outermost layer of the atoms that it replaces, with any cover left in place, in eV", "methods_and_checks": ["Plane-wave PAW DFT on slabs in the DFT code, with no zero-point terms. The structures were relaxed with r²SCAN+rVV10, and any other method is a single point on those. This sort of step missed our check against measurements. Against 6 measured segregation enthalpies on Si(001) and Ge(001), r²SCAN+rVV10 was off by 0.29 eV on average (53% of their mean size), and too low in 4. On the same structures the error was 0.30 eV (53%) in HSE06-D3(BJ), 0.26 eV (47%) in rev-vdW-DF2, 0.28 eV (51%) in RPBE. Of 9 differences over 0.3 eV between those cases, r²SCAN+rVV10 had the right sign in 8, and was off by 0.39 eV (72%) on average. The references are all one laboratory's, from growth that may not have reached equilibrium, and no compound was checked. RPBE has no dispersion term, so can put a state that dispersion binds, as it does a large adsorbed molecule, far too high. The methods' agreement is therefore also counted without it. "], "members": [{"member": "(000-1)-2×2 with metal adatoms", "r²SCAN+rVV10": -1.67, "HSE06-D3(BJ)": -1.57, "rev-vdW-DF2": -1.55, "RPBE": -1.57, "ωB97M-V": -1.78}, {"member": "(0001)-2×2 with metal adatoms", "r²SCAN+rVV10": 2.6, "HSE06-D3(BJ)": 2.74, "rev-vdW-DF2": 2.58, "RPBE": 2.55}, {"member": "(10-10)", "r²SCAN+rVV10": -0.59, "HSE06-D3(BJ)": -0.43, "rev-vdW-DF2": -0.54, "RPBE": -0.52, "ωB97M-V": -0.54}, {"member": "(11-20)", "r²SCAN+rVV10": -0.69, "HSE06-D3(BJ)": -0.52, "rev-vdW-DF2": -0.65, "RPBE": -0.63, "ωB97M-V": -0.66}], "agreement": {"margin": 0.03, "all methods but RPBE": {"on_each_member's_sign": {"agree": 4, "disagree": 0}, "on_each_pair's_order": {"agree": 6, "disagree": 0}}, "all methods": {"on_each_member's_sign": {"agree": 4, "disagree": 0}, "on_each_pair's_order": {"agree": 6, "disagree": 0}}, "HSE06-D3(BJ) against r²SCAN+rVV10": {"on_each_member's_sign": {"agree": 4, "disagree": 0}, "on_each_pair's_order": {"agree": 6, "disagree": 0}, "mean_difference": 0.142, "mean_absolute_difference_as_percent_of_the_mean_size": 10.3, "mean_absolute_difference_in_changes_between_members_as_percent_of_their_mean_size": 1.8}, "rev-vdW-DF2 against r²SCAN+rVV10": {"on_each_member's_sign": {"agree": 4, "disagree": 0}, "on_each_pair's_order": {"agree": 6, "disagree": 0}, "mean_difference": 0.0475, "mean_absolute_difference_as_percent_of_the_mean_size": 4.1, "mean_absolute_difference_in_changes_between_members_as_percent_of_their_mean_size": 3.3}, "ωB97M-V against r²SCAN+rVV10": {"on_each_member's_sign": {"agree": 3, "disagree": 0}, "on_each_pair's_order": {"agree": 3, "disagree": 0}, "mean_difference": -0.01, "mean_absolute_difference_as_percent_of_the_mean_size": 6.4, "mean_absolute_difference_in_changes_between_members_as_percent_of_their_mean_size": 14.8}, "RPBE against r²SCAN+rVV10": {"on_each_member's_sign": {"agree": 4, "disagree": 0}, "on_each_pair's_order": {"agree": 6, "disagree": 0}, "mean_difference": 0.045, "mean_absolute_difference_as_percent_of_the_mean_size": 5.0, "mean_absolute_difference_in_changes_between_members_as_percent_of_their_mean_size": 3.6}}}, {"quantity": "the segregation energy from a deep layer to the lowest site in the second outermost layer of the atoms that it replaces, with any cover left in place, in eV", "methods_and_checks": ["Plane-wave PAW DFT on slabs in the DFT code, with no zero-point terms. The structures were relaxed with r²SCAN+rVV10, and any other method is a single point on those. This sort of step missed our check against measurements. Against 6 measured segregation enthalpies on Si(001) and Ge(001), r²SCAN+rVV10 was off by 0.29 eV on average (53% of their mean size), and too low in 4. On the same structures the error was 0.30 eV (53%) in HSE06-D3(BJ), 0.26 eV (47%) in rev-vdW-DF2, 0.28 eV (51%) in RPBE. Of 9 differences over 0.3 eV between those cases, r²SCAN+rVV10 had the right sign in 8, and was off by 0.39 eV (72%) on average. The references are all one laboratory's, from growth that may not have reached equilibrium, and no compound was checked. RPBE has no dispersion term, so can put a state that dispersion binds, as it does a large adsorbed molecule, far too high. The methods' agreement is therefore also counted without it. "], "members": [{"member": "(000-1)-2×2 with metal adatoms", "r²SCAN+rVV10": -1.34, "HSE06-D3(BJ)": -1.33, "rev-vdW-DF2": -1.2, "RPBE": -1.21, "ωB97M-V": -1.5}, {"member": "(0001)-2×2 with metal adatoms", "r²SCAN+rVV10": -0.8, "HSE06-D3(BJ)": -0.67, "rev-vdW-DF2": -0.65, "RPBE": -0.67}, {"member": "(10-10)", "r²SCAN+rVV10": -0.17, "HSE06-D3(BJ)": -0.12, "rev-vdW-DF2": -0.16, "RPBE": -0.13, "ωB97M-V": -0.17}, {"member": "(11-20)", "r²SCAN+rVV10": -0.11, "HSE06-D3(BJ)": -0.07, "rev-vdW-DF2": -0.1, "RPBE": -0.07, "ωB97M-V": -0.11}], "agreement": {"margin": 0.03, "all methods but RPBE": {"on_each_member's_sign": {"agree": 4, "disagree": 0}, "on_each_pair's_order": {"agree": 6, "disagree": 0}}, "all methods": {"on_each_member's_sign": {"agree": 4, "disagree": 0}, "on_each_pair's_order": {"agree": 6, "disagree": 0}}, "HSE06-D3(BJ) against r²SCAN+rVV10": {"on_each_member's_sign": {"agree": 4, "disagree": 0}, "on_each_pair's_order": {"agree": 6, "disagree": 0}, "mean_difference": 0.0575, "mean_absolute_difference_as_percent_of_the_mean_size": 9.5, "mean_absolute_difference_in_changes_between_members_as_percent_of_their_mean_size": 8.6}, "rev-vdW-DF2 against r²SCAN+rVV10": {"on_each_member's_sign": {"agree": 4, "disagree": 0}, "on_each_pair's_order": {"agree": 6, "disagree": 0}, "mean_difference": 0.0775, "mean_absolute_difference_as_percent_of_the_mean_size": 12.8, "mean_absolute_difference_in_changes_between_members_as_percent_of_their_mean_size": 12.7}, "ωB97M-V against r²SCAN+rVV10": {"on_each_member's_sign": {"agree": 3, "disagree": 0}, "on_each_pair's_order": {"agree": 3, "disagree": 0}, "mean_difference": -0.0533, "mean_absolute_difference_as_percent_of_the_mean_size": 9.9, "mean_absolute_difference_in_changes_between_members_as_percent_of_their_mean_size": 13.0}, "RPBE against r²SCAN+rVV10": {"on_each_member's_sign": {"agree": 4, "disagree": 0}, "on_each_pair's_order": {"agree": 6, "disagree": 0}, "mean_difference": 0.085, "mean_absolute_difference_as_percent_of_the_mean_size": 14.0, "mean_absolute_difference_in_changes_between_members_as_percent_of_their_mean_size": 8.3}}}]}